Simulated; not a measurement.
{"formula": "ThTi2O6", "space_group": "C2/m", "property": "refractive index and optical absorption", "method": {"name": "r²SCAN by independent particles, moved to HSE06's gap, without excitons, local fields, phonons or spin–orbit coupling", "program": "dft", "known_error": "In our tests on 54 crystals with direct gaps over 1.2 eV, it missed the refractive index measured below the gap by 3% on average, while Abbe numbers were about a quarter too high, and absorption near the edge was often only half the measured."}, "notes": ["The onsets share the error of HSE06's gap. In our tests on 35 oxides of early transition metals to which it gave over 4 eV, HSE06's gap was always wider than the measured one, mostly an edge of absorption, by 1.0 eV on average.", "Coordinates of k are in the reciprocal axes of the conventional cell.", "The remaining notes are on the crystal's structure and ground state.", "In a wide-gap oxide of Ti, V, Nb, Ta, Mo or W, the gap in r²SCAN is typically 0 to 15% below the measured edge of absorption, by our tests."], "caution": "Some of these results are doubtful; see the notes after them.", "values": {"refractive_index_at_long_wavelengths": 2.14, "electronic_permittivity": 4.58, "refractive_index_at_589_nm": 2.2, "refractive_index_at_589_nm_by_polarisation": {"at 11° from c": 2.18, "along b": 2.2, "at 40° from a": 2.22}, "birefringence_at_long_wavelengths": 0.038, "birefringence_at_589_nm": 0.044, "abbe_number": 27, "onset_of_direct_absorption_at_1_per_μm_eV": 4.96, "onset_above_band_gap_eV": 0.28, "onset_of_direct_absorption_at_10_per_μm_eV": 5.01, "direct_absorption_at_589_nm_per_μm": 0, "efficiency_of_an_ideal_solar_cell_0.5_μm_thick_by_direct_absorption_percent": 0.0}, "structure": {"cell": {"a": 9.852, "b": 3.823, "c": 7.05, "beta": 119.07}, "sites": [["Th", "2a", 0, 0, 0], ["Ti", "4i", 0.1765, 0, 0.6062], ["O", "4i", 0.0237, 0, 0.6879], ["O", "4i", 0.2791, 0, 0.4056], ["O", "4i", 0.3439, 0, 0.8899]], "relaxed_in": "r²SCAN", "starting_structure": "a measured one from the Crystallography Open Database"}, "ground_state": {"method": "r²SCAN", "program": "dft", "energy_above_hull_meV_per_atom": 0, "magnetic_order": "none"}, "notes_on_the_results": {"notes": ["Every transition is moved up by 1.25 eV, which makes the least direct gap 4.94 eV, as in HSE06. The band gap in HSE06 is 4.68 eV, and without phonons nothing is absorbed between the two.", "The transition across r²SCAN's least direct gap, at a point near k = (0.09, 0, 0.01), is weak: its Kane energy 2|p|²/m is 0.05 eV, as a mean over polarisations. The first transition at that point whose mean Kane energy is 1 eV or more lies 2.11 eV higher. But absorption is strong just above that gap, so the transition across the least direct gap doesn't describe the edge.", "Some polarisation reaches 1 per μm at 4.94 eV, and at 5.08 eV all of them do, a spread of 0.13 eV. The first polarisation lies at 48° from a and the last at 27° from c, 82° apart.", "Up to 12 eV, the mean ε₂, smoothed, has peaks of 6.4 at 6.2 eV and 6.2 at 9.0 eV.", "Spin–orbit coupling, which is left out, narrows the least direct gap by 0.10 eV, and may move the onsets by as much."]}, "run_times": {"this_property": ["HSE06 single point with band energies (9 atoms, 60 k-points, bands at 9 k-points): 10 s on 16 vCPUs (AMD EPYC).", "r²SCAN single point with independent-particle optics, 2 runs (9 atoms, 160 k-points): 12 s (1 k-point for the optics, 38 empty bands) and 2.0 min (49 empty bands) on 4 vCPUs (AMD EPYC).", "Together these used 12 vCPU-minutes."]}}